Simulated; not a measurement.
{"formula": "Li2SnSe3", "space_group": "Cc", "property": "band gap under pressure", "method": {"name": "r²SCAN+rVV10, from cells of slightly less and more volume with the shape and atoms relaxed, at 0 K", "program": "dft", "known_error": "In our tests of r²SCAN on nine mostly stiff crystals without moments, the gap's dE/d ln V was on average 1.0 eV from the measured one and its dE/dP 7 meV per GPa, though a soft crystal's error per GPa can be many times that."}, "notes": ["The slopes leave out spin–orbit coupling, which can change them.", "The remaining notes are on the crystal's structure and ground state.", "The gap in r²SCAN+rVV10 is typically 20 to 30% too narrow, by our tests."], "structure": {"cell": {"a": 12.522, "b": 7.21, "c": 7.826, "beta": 120.98}, "sites": [["Li", "4a", 0, 0.0658, 0], ["Li", "4a", 0.1739, 0.4123, 0.5264], ["Sn", "4a", 0.3172, 0.0852, -0.0068], ["Se", "4a", 0.1235, 0.0972, 0.3746], ["Se", "4a", 0.2921, 0.4174, 0.897], ["Se", "4a", 0.4575, 0.0797, 0.3828]], "relaxed_in": "r²SCAN+rVV10", "starting_structure": "a measured one from the Crystallography Open Database"}, "values": {"gap_slope_with_pressure_meV_per_GPa": 56.3, "gap_slope_with_log_volume_eV": -1.68, "least_direct_gap_slope_with_log_volume_eV": -1.68, "hydrostatic_bulk_modulus_GPa": 29.8}, "ground_state": {"method": "r²SCAN+rVV10", "program": "dft", "energy_above_hull_meV_per_atom": 0, "band_gap_eV": 1.69, "band_gap_with_spin_orbit_eV": 1.62, "magnetic_order": "none"}, "notes_on_the_results": {"notes": ["With 2% less and more volume (steps of 0.02 in ln V), and the shape and atoms relaxed, the pressure changes by +0.62 and −0.57 GPa, which is a bulk modulus of 29.8 GPa. Each 1% of volume changes a by 0.36%, b by 0.39% and c by 0.21%, and the angles too.", "The r²SCAN+rVV10 gap changes by +34 meV when squeezed and by −33 meV when stretched, so dE/d ln V is −1.68 eV and dE/dP is 56.3 meV per GPa.", "The gap stays direct, so the least direct gap has nearly the same slope."]}, "run_times": {"this_property": ["r²SCAN+rVV10 relaxation in a fixed cell, 7 runs (12 atoms, 5×5×5 k-mesh): from 19 s (1 step) to 42 s (6 steps) on 16 vCPUs (AMD EPYC), summing to 3.8 min.", "r²SCAN+rVV10 single point with band energies, 3 runs (12 atoms, 36 k-points): from 11 s (bands at 50 k-points) to 15 s (bands at 47 k-points) on 16 vCPUs (AMD EPYC), summing to 39 s.", "Together these used 71 vCPU-minutes."]}}